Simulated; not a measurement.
{"formula": "Ca2Hf3S8", "space_group": "C2/m", "property": "spin–orbit splittings at the band edges", "method": {"name": "r²SCAN with spin–orbit coupling", "program": "dft", "known_error": "In our tests on 11 semiconductors with no atom heavier than tellurium, r²SCAN's split-off energies were typically 5% under the measured ones (in Carrier and Wei, arXiv:cond-mat/0403409), while its gaps are usually too narrow, and its spin splittings have had only one test against measurement (Sakano et al., arXiv:1205.3005)."}, "notes": ["The bands, and so the gap, were made self-consistent with spin–orbit coupling, with no atom moved.", "The crystal has an inversion, which with time reversal keeps every level twofold, so no band's spins are split.", "Coordinates of k are in the reciprocal axes of the conventional cell.", "The remaining notes are on the crystal's structure and ground state.", "The gap in r²SCAN is typically 20 to 30% too narrow, by our tests."], "values": {"r²SCAN_gap_without_the_coupling_eV": 1.9, "r²SCAN_gap_with_the_coupling_eV": 1.89, "valence_top_at": "zone-boundary point k = (1, 0, 0)", "conduction_bottom_at": "near k = (0, 0.06, 0.5)", "valence_spin_splitting_meV": 0, "valence_spin_splitting_coefficient_α_eV_Å": 0, "conduction_spin_splitting_meV": 0, "conduction_spin_splitting_coefficient_α_eV_Å": 0}, "structure": {"cell": {"a": 13.799, "b": 7.497, "c": 6.39, "beta": 108.93}, "sites": [["Ca", "4i", 0.2614, 0, 0.8394], ["Hf", "2a", 0, 0, 0], ["Hf", "4h", 0, 0.2636, 0.5], ["S", "4i", 0.1072, 0, 0.4069], ["S", "4i", 0.3875, 0, 0.5629], ["S", "8j", 0.1108, 0.2336, 0.9029]], "relaxed_in": "r²SCAN", "starting_structure": "a calculated one from the Alexandria database"}, "ground_state": {"method": "r²SCAN", "program": "dft", "energy_above_hull_meV_per_atom": 21, "magnetic_order": "none"}, "notes_on_the_results": {"notes": ["Without the coupling, neither edge is a threefold level that lies clear of the other bands, so no split-off energy is given."]}, "run_times": {"this_property": ["r²SCAN+SOC single point with band energies (13 atoms, 32 k-points, with a search for the band edges over many further k-points): 18 s on 16 vCPUs (AMD EPYC)."]}}